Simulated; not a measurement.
{"formula": "Li4Cu3CrO8", "space_group": "R-3m", "property": "magnetic ordering temperature, exchange couplings and magnons", "method": {"name": "r²SCAN linear response, with a classical Monte Carlo", "program": "The DFT code and UppASD 6.0.2"}, "notes": ["The spins are turned slightly, with all the electrons free to relax, and the energy is mapped on E = −Σ J e·e over pairs of unit vectors, so a positive J favours parallel spins.", "The magnons are from linear spin-wave theory without anisotropy.", "The response leaves out the U with which the crystal was relaxed.", "The Curie–Weiss temperature is much rougher than an ordering temperature, and can have the wrong sign where couplings compete.", "A coupling's neighbours are the number of such pairs that an atom of its first site has, on average.", "An element's sites are numbered as they come in the structure.", "The remaining notes are on the crystal's structure and ground state.", "In our tests on ten oxides and oxychlorides of divalent Cu, the gap in r²SCAN with a U missed measured ones by 0.4 eV on average, and was from 1.0 too narrow to 0.4 too wide.", "r²SCAN+U can choose the wrong magnetic order, or give one to a crystal that really has none."], "structure": {"cell": {"a": 5.791, "c": 14.204}, "sites": [["Li", "3a", 0, 0, 0], ["Li", "9e", 0.5, 0, 0], ["Cu", "9d", 0.5, 0, 0.5], ["Cr", "3b", 0, 0, 0.5], ["O", "6c", 0, 0, 0.2441], ["O", "18h", 0.1643, 0.8357, 0.5757]], "relaxed_in": "r²SCAN+U (U = 3 eV on Cu and 1 eV on Cr)", "starting_structure": "a calculated one from the Alexandria database"}, "values": {"neel_temperature_K": 240, "mean_field_temperature_K": 424, "curie_weiss_temperature_K": -149, "model_keeps_the_order": true, "magnon_bandwidth_meV": 179, "fastest_magnon_speed_km_per_s": 14, "slowest_magnon_speed_km_per_s": 8.6, "mean_spins_with_what_they_induce_μB": {"Cu": 1.85, "Cr": 2.6}, "chief_couplings": [{"pair": "Cu–Cu", "distance_Å": 2.9, "neighbours": 4, "spins": "parallel", "J_meV": 19.7}, {"pair": "Cu–Cu", "distance_Å": 5.02, "neighbours": 4, "spins": "opposed", "J_meV": 0.27}, {"pair": "Cu–Cu", "distance_Å": 5.02, "neighbours": 4, "spins": "parallel", "J_meV": 0.15}, {"pair": "Cu–Cu", "distance_Å": 5.79, "neighbours": 2, "spins": "parallel", "J_meV": -4.9}, {"pair": "Cu–Cu", "distance_Å": 5.79, "neighbours": 4, "spins": "parallel", "J_meV": -2.5}, {"pair": "Cu–Cu", "distance_Å": 5.79, "neighbours": 6, "spins": "opposed", "J_meV": -1.0}, {"pair": "Cu–Cr", "distance_Å": 2.9, "neighbours": 2, "spins": "opposed", "J_meV": -19.8}, {"pair": "Cu–Cr", "distance_Å": 5.02, "neighbours": 2, "spins": "opposed", "J_meV": -0.47}, {"pair": "Cu–Cr", "distance_Å": 5.02, "neighbours": 2, "spins": "parallel", "J_meV": -0.04}]}, "ground_state": {"method": "r²SCAN+U", "program": "dft", "energy_above_hull_meV_per_atom": 67, "magnetic_order": "antiferromagnetic"}, "notes_on_the_results": {"notes": ["In this calculation it is an insulator, with a gap of 0.39 eV. That is judged on a k-mesh, between whose points so narrow a gap may close. The moments on O1 (0.42 μB) and O2 (0.26 μB) count as induced, and not as spins. Induced moments are by Hirshfeld's partitioning.", "All of one atom's couplings add up to: Cu +106, Cr +120 meV. In such a sum each counts as positive where it favours this order. The model fades them out between 7 and 14 Å, and each sum is of the faded ones, though the chief couplings are given whole. In the model, parallel spins lie 66 meV per spin above this order, with the structure held.", "In the model this order is stable against every small turn, so no spiral, canting or other order lies lower.", "The response is on a k-mesh of 108 points, with a smearing of 0.05 eV.", "With the same couplings, quantum spins that all had one S would have mean-field and Curie–Weiss temperatures (S + 1)/S times as large as these classical ones. But the model's moments differ in size, and if the real spins do too, no such factor holds.", "For Cr, Mn, Fe and Ni, r²SCAN's couplings are usually too strong (judging by Alaei et al., arXiv:2504.15764). Classical spins order too low, which partly hides that in the temperature.", "On Cu, r²SCAN's magnons are probably too high, as Sr₂CuO₂Cl₂'s are by nearly half."]}, "run_times": {"this_property": ["r²SCAN single point (32 atoms, 64 k-points, spin-polarised, light settings): 7 s on 16 vCPUs (Intel Xeon).", "r²SCAN single point with exchange couplings (32 atoms, 108 k-points, spin-polarised): 6.3 min on 16 vCPUs (Intel Xeon).", "UppASD, classical Heisenberg Monte Carlo temperature scan with the model's ground state and spin waves (8 spins and 1,320 couplings per cell, supercells of some thousands of spins): 4.7 min on 2 vCPUs (AMD EPYC).", "Together these used 1.9 vCPU-hours."]}}